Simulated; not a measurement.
{"formula": "Sb2OSeS", "space_group": "C2/m", "property": "Raman spectrum", "method": {"name": "harmonic modes at Γ, from force constants by displacements in r²SCAN+rVV10, and Born charges and Raman tensors by perturbation theory in r²SCAN, with Placzek's formula for a powder's areas at 532 nm and 300 K, off resonance", "program": "The DFT code, with our own scripts for the modes, their symmetries and their areas", "known_error": "In our tests on 40 insulators, half of 110 measured Raman lines were met within 1.4%, and nine in ten within 7%; the line of largest area was the one that is measured strongest in 8 of 10 crystals (whose spectra we took from memory), and no efficiency was set against a measured one."}, "notes": ["Strongest means of largest area. Widths aren't calculated, and a narrow line may stand taller.", "Only a few kinds of bond are examined in naming a mode's motion, so it may also stretch others.", "Wavevectors q are in the reciprocal axes of the conventional cell.", "The values leave out spin–orbit coupling.", "The remaining notes are on the crystal's structure and ground state.", "The gap in r²SCAN+rVV10 is typically 20 to 30% too narrow, by our tests."], "caution": "Some of these results are doubtful; see the notes after them.", "values": {"lines_allowed_by_symmetry": 15, "strongest_line_cm-1": 326, "strongest_line_percent_of_area": 26, "strongest_line_efficiency_1e-9_per_cm_per_sr": 6300, "total_efficiency_1e-9_per_cm_per_sr": 24000, "lines": [{"frequency_cm-1": 29, "symmetry": "Bg", "area_percent_of_strongest": null, "kinetic_energy_and_motion": "Sb 96%"}, {"frequency_cm-1": 52, "symmetry": "Ag", "area_percent_of_strongest": 51, "kinetic_energy_and_motion": "Sb 57%, Se 37%"}, {"frequency_cm-1": 83, "symmetry": "Ag", "area_percent_of_strongest": 23, "kinetic_energy_and_motion": "Sb 63%, Se 35%"}, {"frequency_cm-1": 99, "symmetry": "Bg", "area_percent_of_strongest": 5, "kinetic_energy_and_motion": "Sb 95%"}, {"frequency_cm-1": 117, "symmetry": "Ag", "area_percent_of_strongest": 25, "kinetic_energy_and_motion": "Sb 72%, Se 17%"}, {"frequency_cm-1": 123, "symmetry": "Bg", "area_percent_of_strongest": 22, "kinetic_energy_and_motion": "Se 88%"}, {"frequency_cm-1": 173, "symmetry": "Ag", "area_percent_of_strongest": 26, "kinetic_energy_and_motion": "Sb 48%, Se 44%"}, {"frequency_cm-1": 181, "symmetry": "Ag", "area_percent_of_strongest": 51, "kinetic_energy_and_motion": "S 48%, Sb 29%, Se 22%"}, {"frequency_cm-1": 190, "symmetry": "Bg", "area_percent_of_strongest": 2, "kinetic_energy_and_motion": "S 95%"}, {"frequency_cm-1": 205, "symmetry": "Ag", "area_percent_of_strongest": 3, "kinetic_energy_and_motion": "O 64%, Sb 30%"}, {"frequency_cm-1": 220, "symmetry": "Ag", "area_percent_of_strongest": 16, "kinetic_energy_and_motion": "Se 38%, S 32%, Sb 21%"}, {"frequency_cm-1": 231, "symmetry": "Ag", "area_percent_of_strongest": 48, "kinetic_energy_and_motion": "Sb 65%, O 18%"}, {"frequency_cm-1": 326, "symmetry": "Ag", "area_percent_of_strongest": 100, "kinetic_energy_and_motion": "S 88%"}, {"frequency_cm-1": 583, "symmetry": "Ag", "area_percent_of_strongest": 5, "kinetic_energy_and_motion": "O 99%; stretches Sb–O"}, {"frequency_cm-1": 610, "symmetry": "Bg", "area_percent_of_strongest": "<1", "kinetic_energy_and_motion": "O 100%; stretches Sb–O"}], "optical_modes_by_where_symmetry_allows_them": {"Raman": "10Ag + 5Bg", "infrared": "4Au + 8Bu"}, "mean_electronic_permittivity": 9.25}, "structure": {"cell": {"a": 11.244, "b": 4.07, "c": 10.275, "beta": 103.62}, "sites": [["Sb", "4i", 0.1147, 0, 0.388], ["Sb", "4i", 0.2014, 0, 0.8669], ["O", "4i", 0.2554, 0, 0.0689], ["Se", "4i", 0.4171, 0, 0.808], ["S", "4i", 0.3355, 0, 0.4125]], "relaxed_in": "r²SCAN+rVV10", "starting_structure": "a calculated one, made by putting other elements into a structure from the Materials Project or the Crystallography Open Database and relaxing it with the learned potential PET-OMat"}, "ground_state": {"method": "r²SCAN+rVV10", "program": "dft", "energy_above_hull_meV_per_atom": 3, "magnetic_order": "none"}, "notes_on_the_results": {"notes": ["Its lines under 50 cm⁻¹ aren't counted among the strongest, in the shares or in the efficiencies. They lie close to the laser's own line, and their areas go nearly as the inverse square of an unsure frequency. As calculated, and in percent of the strongest line above 50 cm⁻¹, the area is 36 at 29 cm⁻¹.", "In the vibration at 326 cm⁻¹, with the largest move of an atom taken as 0.1 Å, the first-order changes of length include 0.00 to +0.12 Å for Sb–S (2.44 to 2.85 Å long, and changing most at 2.44).", "For the three strongest lines above 50 cm⁻¹, the sites with at least 15% of the kinetic energy are: S (88%) in the Ag line at 326 cm⁻¹; Sb2 (44%) and Se (37%) in the Ag line at 52 cm⁻¹; S (48%), Sb2 (29%) and Se (22%) in the Ag line at 181 cm⁻¹. An element's sites are numbered in the structure's order.", "With a least direct gap of only 1.23 eV in r²SCAN+rVV10, the Raman strengths are rough, and in our test a gap of 1.2 eV gave ZnO the wrong strongest line. They grow fast as a gap narrows, so any error in the gap shows in them, and a laser of 2.33 eV that is near the real gap, or above it, gives other strengths, by resonance.", "Its harmonic spectrum, by frozen waves, leaves it unsettled whether any mode is imaginary. The lowest came out at 6i cm⁻¹ at q = (1/2, 1/2, 1/2)."]}, "run_times": {"this_property": ["r²SCAN+rVV10 finite-difference Γ-point phonons with their ground state, 2 runs (10 atoms): 4.5 min (120 k-points) and 8.9 min (400 k-points) on 16 vCPUs (Intel Xeon).", "r²SCAN DFPT permittivity and Born charges with their ground state (10 atoms, 120 k-points, 605-point k-mesh for the density and further k-points of its own for the field's response): 1.9 min on 16 vCPUs (AMD EPYC).", "r²SCAN DFPT Raman tensors and χ⁽²⁾ with their ground state (10 atoms, 108 k-points, 1,014-point k-mesh for the density and further k-points of its own for the field's response): 24 min on 16 vCPUs (Intel Xeon).", "Together these used 10 vCPU-hours."]}}